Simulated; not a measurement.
{"formula": "K2NaBO3", "space_group": "C2", "property": "relaxed structure and formation energy", "method": {"name": "r²SCAN", "program": "dft", "known_error": "On oxides and halides in our tests, it missed measured formation enthalpies by 0.07 eV per atom and volumes by 1% on average. Its competing phases and elements may have used any of our builds. Put on one zero, their energies agreed within 0.13 meV per atom in nine of ten, but about one magnetic run in fifty ended in another state."}, "notes": ["The hull is built from a list of measured and predicted phases of these elements, in the same method. Most of those were relaxed by a learned potential and then loosely by DFT, which in a few left the potential's cell as it was.", "A label such as K1 counts that element's sites, in the structure's order.", "The formation energy is relative to bcc K, bcc Na, α-rhombohedral B and O₂ molecules.", "Our list of phases has no other structure of this formula, so none was compared.", "The gap in r²SCAN is typically 20 to 30% too narrow, by our tests."], "caution": "Some of these results are doubtful; see the notes after them.", "values": {"formation_energy_eV_per_atom": -2.108, "energy_above_hull_meV_per_atom": 16, "cohesive_energy_eV_per_atom": 4.61, "band_gap_eV": 3.58, "gap_is_direct": false, "least_direct_gap_eV": 3.71, "density_g_per_cm3": 2.47, "volume_Å3_per_atom": 15.38, "magnetic_order": "none", "dimensions_of_bonding": 3, "is_polar": true, "nearest_neighbours_Å": {"B–O": 1.39, "Na–O": 2.29, "K–O": 2.53}, "neighbours": {"K1": "6 O (2 at 2.53, 2 at 2.72 and 2 at 3.04 Å) [2 more O at 3.60 Å]", "K2": "6 O (2 at 2.78, 2 at 2.85 and 2 at 3.04 Å)", "K3": "6 O at 2.61 to 3.10 Å and 1 Na at 3.03 Å", "Na": "5 O (3 at 2.29, 1 at 2.48 and 1 at 2.60 Å)", "B": "3 O at 1.39 Å", "O1": "1 B at 1.39 Å, 2 Na at 2.29 and 2.60 Å and 5 K at 2.78 to 3.10 Å", "O2": "1 B at 1.39 Å, 1 Na at 2.48 Å and 4 K at 2.61 to 2.85 Å", "O3": "1 B at 1.39 Å, 2 Na at 2.29 Å and 3 K (1 at 2.53, 1 at 2.71 and 1 at 3.04 Å)"}, "shortest_distances_of_other_pairs_Å": {"Na–B": 2.7, "K–B": 2.83, "Na–Na": 2.96, "K–K": 3.43}, "lowest_mixture_of_other_formulas": [{"formula": "K3BO3", "space_group": "P2_1/c", "share_of_atoms": 0.5, "formation_energy_eV_per_atom": -2.101, "structure_is_by_analogy": true}, {"formula": "KNa2BO3", "space_group": "Pmmn", "share_of_atoms": 0.5, "formation_energy_eV_per_atom": -2.148, "structure_is_from": "the Materials Project"}], "energy_above_that_mixture_meV_per_atom": 16}, "structure": {"cell": {"a": 9.371, "b": 6.473, "c": 7.243, "beta": 101.33}, "sites": [["K", "2a", 0, 0, 0], ["K", "2b", 0, 0.3367, 0.5], ["K", "4c", 0.1713, 0.81, 0.6399], ["Na", "4c", 0.138, 0.4866, 0.9301], ["B", "4c", 0.1955, 0.737, 0.2384], ["O", "4c", 0.0732, 0.6172, 0.2437], ["O", "4c", 0.2114, 0.9354, 0.3112], ["O", "4c", 0.196, 0.1595, 0.8494]], "relaxed_in": "r²SCAN", "before_relaxation": {"source": "a calculated one from the Open Quantum Materials Database", "space_group": "C2", "cell": {"a": 9.245, "b": 6.313, "c": 7.27, "beta": 100.49}, "sites": [["K", "2a", 0, 0, 0], ["K", "2b", 0, 0.2682, 0.5], ["K", "4c", 0.17, 0.7753, 0.6443], ["Na", "4c", 0.1432, 0.4541, 0.9319], ["B", "4c", 0.1791, 0.7033, 0.242], ["O", "4c", 0.0632, 0.5643, 0.2503], ["O", "4c", 0.1825, 0.909, 0.3113], ["O", "4c", 0.2052, 0.1337, 0.8442]]}}, "notes_on_the_results": {"notes": ["DFT reaches this structure both by itself and after a learned potential has taken the relaxation's first steps. No distortion of lower symmetry was looked for, except any that an order of spins or orbitals brings, so the crystal may be unstable against one.", "The crystal's relaxation moved far from the starting structure.", "Through its 5 O, Na shares edges with 1 Na and 2 B, and corners with 2 Na (Na–O–Na 116°) and 1 B. Through its 3 O, B shares edges with 2 Na, and a corner with 1 Na. That count leaves out K.", "No moments survive from a start with parallel spins.", "The band gap is indirect, from the zone-boundary point k = (1, 0, 0) to Γ. The least direct gap lies at Γ. Here k is in the reciprocal axes of the conventional cell."]}, "run_times": {"relaxation_and_ground_state": ["The learned potential PET-MAD, first guess at the structure, which DFT may not use (14 atoms): 19 s on 4 vCPUs (Intel Xeon).", "r²SCAN single point, 3 runs (14 atoms): from 22 s (48 k-points, spin-polarised) to 28 s (192 k-points) on 4 vCPUs (Intel Xeon), summing to 73 s.", "r²SCAN relaxation (14 atoms, 48 k-points, 4 steps): 7 s on 16 vCPUs (Intel Xeon).", "r²SCAN relaxation (14 atoms, 36 k-points, 6 steps): 17 s on 4 vCPUs (Intel Xeon).", "r²SCAN single point with band energies (14 atoms, 48 k-points, bands at 86 k-points): 12 s on 16 vCPUs (Intel Xeon).", "r²SCAN single point with band energies (14 atoms, 48 k-points, bands at 10 k-points): 13 s on 4 vCPUs (Intel Xeon).", "Together these used 13 vCPU-minutes."]}}